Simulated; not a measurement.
{"formula": "Na7Fe3O8", "space_group": "P-1", "property": "electric field gradients and quadrupole couplings", "method": {"name": "r²SCAN+U (U = 2.5 eV on Fe)", "program": "dft", "known_error": "In our tests on 74 crystals, none a known magnet or with a U, 83 quadrupole couplings lay typically 10% from the measured ones, but small ones can be far off, and in four salts with nearly degenerate d orbitals Fe's Mössbauer splittings were mostly 1.6 to 3 times too large."}, "notes": ["The gradients are for atoms at rest. Vzz is the tensor's principal value of largest size. A coupling is the size of eQVzz/h, for the isotope's tabulated quadrupole moment Q (Stone, IAEA, INDC(NDS)-0833, 2021). A site's number counts its element's sites in the structure's order.", "The gradients are those of the magnetic state, whose order, uneven filling of the orbitals or slight distortion can give a site a gradient or an asymmetry that the structure's symmetry forbids. Where it makes a site's atoms differ, the largest is given. An NQR line leaves out the hyperfine field of that order, which would split it.", "The remaining notes are on the crystal's structure and ground state.", "In our tests on oxides, the gap in r²SCAN with a U missed measured ones by 0.5 eV on average, and was about as often too wide as too narrow.", "r²SCAN+U can choose the wrong magnetic order, or give one to a crystal that really has none."], "caution": "Some of these results are doubtful; see the notes after them.", "values": {"sites": {"Na1": {"Vzz_1e21_V_per_m2": 1.09, "asymmetry": 0.47, "Vzz_axis": "at 68° to its shortest bond (to O)", "isotope": "23Na", "quadrupole_coupling_size_MHz": 2.74, "highest_NQR_line_MHz": 1.42}, "Na2": {"Vzz_1e21_V_per_m2": 1.61, "asymmetry": 0.56, "Vzz_axis": "at 87° to its shortest bond (to O)", "isotope": "23Na", "quadrupole_coupling_size_MHz": 4.05, "highest_NQR_line_MHz": 2.13}, "Na3": {"Vzz_1e21_V_per_m2": -1.67, "asymmetry": 0.75, "Vzz_axis": "towards a neighbouring O", "isotope": "23Na", "quadrupole_coupling_size_MHz": 4.19, "highest_NQR_line_MHz": 2.29}, "Na4": {"Vzz_1e21_V_per_m2": -1.4, "asymmetry": 0.98, "isotope": "23Na", "quadrupole_coupling_size_MHz": 3.51, "highest_NQR_line_MHz": 2.01}, "Na5": {"Vzz_1e21_V_per_m2": 2.05, "asymmetry": 0.88, "Vzz_axis": "along c", "isotope": "23Na", "quadrupole_coupling_size_MHz": 5.15, "highest_NQR_line_MHz": 2.89}, "Na6": {"Vzz_1e21_V_per_m2": 0.72, "asymmetry": 0.91, "Vzz_axis": "at 22° to its shortest bond (to O)", "isotope": "23Na", "quadrupole_coupling_size_MHz": 1.81, "highest_NQR_line_MHz": 1.02}, "Na7": {"Vzz_1e21_V_per_m2": -2.12, "asymmetry": 0.5, "Vzz_axis": "towards a neighbouring O", "isotope": "23Na", "quadrupole_coupling_size_MHz": 5.32, "highest_NQR_line_MHz": 2.77}, "Fe1": {"Vzz_1e21_V_per_m2": -4.41, "asymmetry": 1.0}, "Fe2": {"Vzz_1e21_V_per_m2": -6.3, "asymmetry": 0.3}, "Fe3": {"Vzz_1e21_V_per_m2": -7.18, "asymmetry": 0.62}, "O1": {"Vzz_1e21_V_per_m2": 2.05, "asymmetry": 0.78, "isotope": "17O", "quadrupole_coupling_size_MHz": 1.27, "highest_NQR_line_MHz": 0.348}, "O2": {"Vzz_1e21_V_per_m2": 1.63, "asymmetry": 0.52, "isotope": "17O", "quadrupole_coupling_size_MHz": 1.01, "highest_NQR_line_MHz": 0.288}, "O3": {"Vzz_1e21_V_per_m2": -2.09, "asymmetry": 0.75, "isotope": "17O", "quadrupole_coupling_size_MHz": 1.29, "highest_NQR_line_MHz": 0.357}, "O4": {"Vzz_1e21_V_per_m2": 2.09, "asymmetry": 0.43, "isotope": "17O", "quadrupole_coupling_size_MHz": 1.29, "highest_NQR_line_MHz": 0.375}, "O5": {"Vzz_1e21_V_per_m2": 3.1, "asymmetry": 0.65, "isotope": "17O", "quadrupole_coupling_size_MHz": 1.92, "highest_NQR_line_MHz": 0.538}, "O6": {"Vzz_1e21_V_per_m2": 5.22, "asymmetry": 0.19, "isotope": "17O", "quadrupole_coupling_size_MHz": 3.23, "highest_NQR_line_MHz": 0.962}, "O7": {"Vzz_1e21_V_per_m2": 3.4, "asymmetry": 0.15, "isotope": "17O", "quadrupole_coupling_size_MHz": 2.1, "highest_NQR_line_MHz": 0.628}, "O8": {"Vzz_1e21_V_per_m2": -3.31, "asymmetry": 0.79, "isotope": "17O", "quadrupole_coupling_size_MHz": 2.05, "highest_NQR_line_MHz": 0.561}}}, "structure": {"cell": {"a": 5.92, "b": 8.257, "c": 11.312, "alpha": 68.72, "beta": 78.6, "gamma": 70.65}, "sites": [["Na", "2i", 0.0037, 0.4377, 0.2811], ["Na", "2i", 0.0431, 0.9361, 0.7776], ["Na", "2i", 0.122, 0.6414, 0.4343], ["Na", "2i", 0.1923, 0.1367, 0.9541], ["Na", "2i", 0.2226, 0.0681, 0.4719], ["Na", "2i", 0.2304, 0.5458, 0.9508], ["Na", "2i", 0.3724, 0.2208, 0.6652], ["Fe", "2i", 0.3148, 0.7393, 0.1481], ["Fe", "2i", 0.4416, 0.154, 0.153], ["Fe", "2i", 0.4553, 0.6887, 0.6384], ["O", "2i", 0.009, 0.7517, 0.2279], ["O", "2i", 0.1427, 0.3105, 0.1153], ["O", "2i", 0.1745, 0.782, 0.5592], ["O", "2i", 0.2614, 0.3442, 0.4645], ["O", "2i", 0.2974, 0.7952, 0.9702], ["O", "2i", 0.4049, 0.9333, 0.1572], ["O", "2i", 0.4424, 0.4699, 0.7759], ["O", "2i", 0.4513, 0.8917, 0.6892]], "relaxed_in": "r²SCAN+U (U = 2.5 eV on Fe)", "starting_structure": "a measured one from the Crystallography Open Database"}, "ground_state": {"method": "r²SCAN+U", "program": "dft", "energy_above_hull_meV_per_atom": 1, "magnetic_order": "antiferromagnetic"}, "notes_on_the_results": {"notes": ["Where the asymmetry is near 1, Vzz's sign and axis say little."]}, "run_times": {"this_property": ["r²SCAN+U single point with electric field gradients (72 atoms, 48 k-points, spin-polarised): 4.6 min on 16 vCPUs (AMD EPYC)."]}}